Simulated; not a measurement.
{"material": "amorphous In₀.₈Ta₀.₂O₁.₇ on AlGaAs₂", "family": "amorphous insulators on silicon, germanium and other cubic channels", "design": {"channel": "AlGaAs2", "host": "In", "guest": "Ta", "share": 0.2, "nitrogen": 0}, "what": "one periodic stack of amorphous In₀.₈Ta₀.₂O₁.₇ and AlGaAs₂(001), with two interfaces", "formula": "Al24Ga24In40Ta10As40O97", "method": "A stack is periodic, with two abrupt interfaces on AlGaAs₂(001), and has no native oxide, interlayer, hydrogen or fixed charge. Both of the channel's faces end in Al and Ga. The insulator has just enough extra anions to take the electrons of the faces' cut bonds. The channel is an unstrained, ordered cell of eight atoms, and not a random alloy. The insulator was melted and quenched between the faces by the learned potential PET-MAD, with every mass set to 25 u, under restraints that keep the channel whole, its back bonds free of anions, the anions apart and the film unpolarised. Then r²SCAN relaxed it for up to about eight steps at one k-point, with the channel's inner planes held, and lined up the two sides by the potentials at their atoms. The insulator's edges are medians over 6 cells of the glass alone, which PET-MAD quenched and r²SCAN relaxed. They are from PBE0 with 1/ε∞ of exact exchange, in one snapshot of PET-MAD's zero-point and 300 K vibrations. The channel's edges are HSE06's at r²SCAN's lattice, with the valence edge raised as spin–orbit coupling raises r²SCAN's. The code is our DFT code, but for the channel's lattice and spin–orbit shift and the glass's ε∞, which are VASP's.", "check_against_measurements": {"summary": "This method failed its check, against internal photoemission from one group on 12 channels and photoemission from seven groups on silicon. Between channels, a change in the insulator's conduction edge over the channel's valence edge was 0.68 eV off (root mean square), where 0.5 was allowed and predicting no change gives 0.70. A change of insulator was 0.69 eV off for electrons, against 0.64, and 0.87 for holes, against 0.92. Without silica, both were about twice as far off as predicting no change. Against internal photoemission, the conduction edges of insulators other than silica lay 0.5 eV too low on silicon, on average, and 0.5 eV too high on germanium. Barriers for holes were 0.7 eV too high on average, and Al₂O₃'s and HfO₂'s on silicon 0.9 to 2.3 eV too high. Nine of the alloy channels weren't compared, SiGe among them. The channel's gap, which the barrier for electrons subtracts, is unchecked, as are the density, the permittivity and the bonds.", "properties": {}}, "caveats": ["The potential feels no long-range field, and it sets where the ions near the interface end up, and so the interface's dipole. Melting eight pairs again in r²SCAN moved their mean barriers by up to 0.7 eV, and the standard errors leave that out.", "A stack has a gap if r²SCAN gives it over 0.3 eV at its one k-point. The others are averaged in, and the mean is unsound if they are the majority.", "By our own rule, a cell is partly crystallised if its cations' strongest Bragg peak is over half a perfect crystal's. Glassy ones have 0.15 to 0.4 of it, and some lie between.", "The hybrid's gaps of these glasses can miss those of real films by about 2 eV either way. Silica's is 9.9 eV against a measured 8.9 (Afanas'ev and Stesmans, 2000)."], "this_stack": {"electron_barrier_ev": null, "hole_barrier_ev": null, "r2scan_gap_at_one_k_point_ev": 0.243}, "mean_of_all_stacks": {"electron_barrier_ev": null, "hole_barrier_ev": null, "percent_with_a_gap": 40.0}, "partly_crystallised": false, "strongest_bragg_peak_of_the_cations": 0.262, "mean_atom_of_the_channel_faces": {"bonds_to_insulator_anions": 2.062, "bonds_to_insulator_cations": 0.0, "bonds_along_the_face": 0.0, "share_with_under_four_bonds": 0.0}, "largest_force_left_ev_angstrom": 0.234, "quench_ps": 14.1, "structure_from_learned_potential": {"lattice_angstrom": [[11.347, 0.0, 0.0], [0.0, 11.347, 0.0], [0.0, 0.0, 32.366]], "sites_fractional": [["Al", 0.0207, 0.0275, 0.4389], ["Ga", 0.2318, 0.2262, 0.431], ["Al", 0.9888, 0.4481, 0.4454], ["Ga", 0.2474, 0.7532, 0.4388], ["Al", 0.4668, 0.9454, 0.451], ["Ga", 0.7518, 0.2795, 0.4411], ["Al", 0.5168, 0.5356, 0.4327], ["Ga", 0.7389, 0.7322, 0.4315], ["As", 0.1244, 0.3739, 0.3917], ["As", 0.3853, 0.1068, 0.3997], ["As", 0.1203, 0.877, 0.3955], ["As", 0.3686, 0.6325, 0.3911], ["As", 0.6202, 0.382, 0.3931], ["As", 0.8621, 0.1254, 0.3988], ["As", 0.6163, 0.8761, 0.397], ["As", 0.89, 0.6129, 0.3981], ["Al", 0.9934, 0.2449, 0.3521], ["Ga", 0.2516, 0.9978, 0.3521], ["Al", 0.9996, 0.747, 0.3523], ["Ga", 0.2485, 0.5, 0.3498], ["Al", 0.4991, 0.2446, 0.353], ["Ga", 0.7463, 0.0012, 0.3529], ["Al", 0.4997, 0.7528, 0.3498], ["Ga", 0.7546, 0.5018, 0.3515], ["As", 0.1246, 0.125, 0.3068], ["As", 0.3754, 0.375, 0.3068], ["As", 0.1246, 0.625, 0.3068], ["As", 0.3754, 0.875, 0.3068], ["As", 0.6246, 0.125, 0.3068], ["As", 0.8754, 0.375, 0.3068], ["As", 0.6246, 0.625, 0.3068], ["As", 0.8754, 0.875, 0.3068], ["Al", 0.0, 0.0, 0.2629], ["Ga", 0.25, 0.25, 0.2629], ["Al", 0.0, 0.5, 0.2629], ["Ga", 0.25, 0.75, 0.2629], ["Al", 0.5, 0.0, 0.2629], ["Ga", 0.75, 0.25, 0.2629], ["Al", 0.5, 0.5, 0.2629], ["Ga", 0.75, 0.75, 0.2629], ["As", 0.1246, 0.375, 0.2191], ["As", 0.3754, 0.125, 0.2191], ["As", 0.1246, 0.875, 0.2191], ["As", 0.3754, 0.625, 0.2191], ["As", 0.6246, 0.375, 0.2191], ["As", 0.8754, 0.125, 0.2191], ["As", 0.6246, 0.875, 0.2191], ["As", 0.8754, 0.625, 0.2191], ["Al", 0.0, 0.25, 0.1753], ["Ga", 0.25, 0.0, 0.1753], ["Al", 0.0, 0.75, 0.1753], ["Ga", 0.25, 0.5, 0.1753], ["Al", 0.5, 0.25, 0.1753], ["Ga", 0.75, 0.0, 0.1753], ["Al", 0.5, 0.75, 0.1753], ["Ga", 0.75, 0.5, 0.1753], ["As", 0.1246, 0.125, 0.1315], ["As", 0.3754, 0.375, 0.1315], ["As", 0.1246, 0.625, 0.1315], ["As", 0.3754, 0.875, 0.1315], ["As", 0.6246, 0.125, 0.1315], ["As", 0.8754, 0.375, 0.1315], ["As", 0.6246, 0.625, 0.1315], ["As", 0.8754, 0.875, 0.1315], ["Al", 0.9976, 0.0013, 0.0855], ["Ga", 0.2571, 0.2457, 0.088], ["Al", 0.001, 0.4952, 0.0866], ["Ga", 0.2474, 0.7555, 0.0868], ["Al", 0.495, 0.0053, 0.088], ["Ga", 0.7508, 0.2545, 0.0844], ["Al", 0.4985, 0.4995, 0.0839], ["Ga", 0.755, 0.7456, 0.0868], ["As", 0.1339, 0.3724, 0.0454], ["As", 0.3896, 0.1387, 0.0436], ["As", 0.1163, 0.8697, 0.041], ["As", 0.3805, 0.6421, 0.0425], ["As", 0.6206, 0.3692, 0.0354], ["As", 0.8855, 0.1395, 0.0397], ["As", 0.6273, 0.8787, 0.0472], ["As", 0.877, 0.6173, 0.0419], ["Al", 0.0458, 0.2418, 0.9933], ["Ga", 0.2399, 0.0243, 0.0107], ["Al", 0.0237, 0.7075, 0.9955], ["Ga", 0.2394, 0.5229, 0.0048], ["Al", 0.5749, 0.234, 0.9749], ["Ga", 0.7436, 0.0101, 0.0054], ["Al", 0.5215, 0.7561, 0.9976], ["Ga", 0.7268, 0.5222, 0.9956], ["In", 0.1224, 0.0006, 0.5344], ["O", 0.8403, 0.4952, 0.8005], ["O", 0.993, 0.2922, 0.8655], ["In", 0.9877, 0.1344, 0.8332], ["Ta", 0.6004, 0.7333, 0.6071], ["In", 0.1424, 0.7189, 0.5531], ["O", 0.7296, 0.8348, 0.6006], ["In", 0.8619, 0.2693, 0.6708], ["In", 0.7933, 0.9012, 0.8367], ["O", 0.3706, 0.8312, 0.4667], ["O", 0.4614, 0.3885, 0.8803], ["In", 0.1939, 0.2144, 0.6382], ["O", 0.3367, 0.8345, 0.6813], ["O", 0.5783, 0.7202, 0.5464], ["In", 0.6126, 0.1034, 0.5236], ["O", 0.4466, 0.805, 0.6004], ["In", 0.4137, 0.8066, 0.5319], ["O", 0.7829, 0.3799, 0.7278], ["In", 0.6206, 0.6306, 0.8067], ["O", 0.2095, 0.0336, 0.6628], ["Ta", 0.0451, 0.4047, 0.9005], ["O", 0.6422, 0.572, 0.6132], ["In", 0.26, 0.5039, 0.4963], ["In", 0.2867, 0.4898, 0.5962], ["O", 0.2192, 0.5474, 0.6526], ["In", 0.923, 0.7916, 0.6115], ["In", 0.6512, 0.4153, 0.8941], ["O", 0.9845, 0.9787, 0.5752], ["O", 0.1051, 0.1464, 0.448], ["O", 0.3468, 0.344, 0.6328], ["O", 0.0087, 0.3369, 0.9527], ["In", 0.4507, 0.7043, 0.7077], ["Ta", 0.4915, 0.2214, 0.7342], ["O", 0.1016, 0.8855, 0.7177], ["O", 0.5195, 0.8165, 0.947], ["In", 0.5076, 0.3557, 0.511], ["O", 0.3298, 0.3884, 0.5457], ["O", 0.7397, 0.5198, 0.9375], ["In", 0.989, 0.3931, 0.541], ["In", 0.3234, 0.4389, 0.693], ["O", 0.7766, 0.7405, 0.8007], ["O", 0.2495, 0.9334, 0.785], ["O", 0.6255, 0.6499, 0.9859], ["O", 0.1, 0.7232, 0.6224], ["O", 0.6333, 0.6171, 0.4534], ["O", 0.1179, 0.2339, 0.5495], ["In", 0.4851, 0.2157, 0.6173], ["O", 0.4881, 0.5342, 0.6871], ["O", 0.9794, 0.4142, 0.6741], ["In", 0.0751, 0.8707, 0.7844], ["O", 0.2848, 0.2957, 0.4798], ["O", 0.09, 0.4795, 0.5885], ["O", 0.7706, 0.6191, 0.7172], ["O", 0.8304, 0.5111, 0.5464], ["Ta", 0.9234, 0.8808, 0.9175], ["O", 0.6292, 0.5913, 0.8682], ["Ta", 0.0282, 0.5452, 0.6414], ["In", 0.5902, 0.1399, 0.8318], ["O", 0.2261, 0.2241, 0.9143], ["In", 0.1954, 0.5701, 0.7802], ["O", 0.524, 0.9589, 0.501], ["Ta", 0.3402, 0.3487, 0.9203], ["Ta", 0.2784, 0.2133, 0.5328], ["O", 0.1341, 0.1644, 0.7901], ["O", 0.6897, 0.2992, 0.8437], ["O", 0.0294, 0.6316, 0.6955], ["O", 0.6238, 0.2854, 0.5822], ["O", 0.0718, 0.9479, 0.928], ["O", 0.3012, 0.6263, 0.5525], ["In", 0.6616, 0.6922, 0.9226], ["O", 0.8657, 0.2315, 0.7915], ["O", 0.8291, 0.9838, 0.9555], ["O", 0.6849, 0.2766, 0.9368], ["O", 0.5346, 0.2569, 0.6815], ["O", 0.9307, 0.9794, 0.7931], ["O", 0.9644, 0.7537, 0.5494], ["In", 0.8815, 0.1264, 0.5877], ["O", 0.0548, 0.6879, 0.7907], ["O", 0.4578, 0.1956, 0.5386], ["O", 0.2841, 0.6249, 0.7264], ["O", 0.6128, 0.4751, 0.5396], ["O", 0.2034, 0.2899, 0.6969], ["O", 0.8588, 0.3055, 0.5735], ["In", 0.921, 0.6468, 0.8348], ["O", 0.6867, 0.0106, 0.8028], ["O", 0.9426, 0.1513, 0.7166], ["O", 0.3093, 0.9835, 0.9585], ["O", 0.1353, 0.1228, 0.9778], ["In", 0.7486, 0.1148, 0.9177], ["O", 0.3429, 0.0261, 0.8837], ["O", 0.2698, 0.0677, 0.5071], ["O", 0.2052, 0.4331, 0.8908], ["O", 0.8889, 0.6094, 0.6245], ["Ta", 0.7229, 0.4198, 0.5834], ["O", 0.2482, 0.8776, 0.5609], ["Ta", 0.7519, 0.3594, 0.7882], ["O", 0.9605, 0.8163, 0.8615], ["O", 0.6166, 0.0817, 0.9743], ["In", 0.279, 0.083, 0.8226], ["O", 0.8712, 0.0415, 0.8768], ["In", 0.6907, 0.9729, 0.6518], ["In", 0.4785, 0.99, 0.93], ["In", 0.9236, 0.5251, 0.7336], ["In", 0.3473, 0.9537, 0.6207], ["O", 0.001, 0.9595, 0.4869], ["In", 0.1785, 0.7298, 0.6835], ["In", 0.6653, 0.5028, 0.6833], ["O", 0.641, 0.2433, 0.4827], ["O", 0.7716, 0.1329, 0.6398], ["In", 0.0176, 0.0156, 0.6755], ["O", 0.5194, 0.0348, 0.6285], ["In", 0.8648, 0.8923, 0.5225], ["O", 0.0122, 0.1739, 0.6363], ["O", 0.4154, 0.0789, 0.7316], ["O", 0.3065, 0.1338, 0.5938], ["O", 0.7801, 0.7697, 0.4863], ["O", 0.6382, 0.2174, 0.7639], ["In", 0.0811, 0.2694, 0.7433], ["O", 0.0689, 0.4444, 0.7618], ["O", 0.1881, 0.6743, 0.4837], ["In", 0.7063, 0.6186, 0.5142], ["O", 0.75, 0.395, 0.6428], ["O", 0.4329, 0.485, 0.4738], ["O", 0.7576, 0.8252, 0.8961], ["O", 0.5994, 0.7735, 0.6684], ["O", 0.599, 0.4525, 0.7894], ["O", 0.771, 0.0412, 0.5426], ["O", 0.8702, 0.3687, 0.4637], ["O", 0.3294, 0.4495, 0.9638], ["O", 0.4442, 0.2393, 0.9468], ["O", 0.4262, 0.2011, 0.8114], ["O", 0.9659, 0.5389, 0.8826], ["O", 0.8842, 0.9054, 0.6584], ["O", 0.0758, 0.4613, 0.4906], ["O", 0.5561, 0.7337, 0.7591], ["Ta", 0.2001, 0.0584, 0.9185], ["In", 0.8022, 0.0801, 0.7569], ["In", 0.2741, 0.9711, 0.7216], ["O", 0.5997, 0.0524, 0.887], ["In", 0.4299, 0.3945, 0.814], ["O", 0.3389, 0.5446, 0.8143], ["O", 0.7173, 0.9621, 0.7167], ["O", 0.1279, 0.6102, 0.9798], ["In", 0.7159, 0.7871, 0.7313], ["O", 0.394, 0.3514, 0.7475], ["O", 0.133, 0.0553, 0.8626], ["O", 0.9378, 0.758, 0.9541]]}, "structure_after_r2scan": {"lattice_angstrom": [[11.347, 0.0, 0.0], [0.0, 11.347, 0.0], [0.0, 0.0, 32.366]], "sites_fractional": [["Al", 0.0265, 0.0353, 0.4447], ["Ga", 0.2387, 0.2178, 0.4315], ["Al", 0.9877, 0.4583, 0.4437], ["Ga", 0.2506, 0.7692, 0.439], ["Al", 0.4816, 0.9601, 0.4466], ["Ga", 0.7578, 0.2821, 0.4411], ["Al", 0.505, 0.54, 0.4311], ["Ga", 0.7388, 0.7297, 0.4321], ["As", 0.13, 0.3719, 0.3948], ["As", 0.3866, 0.1061, 0.3959], ["As", 0.1165, 0.8854, 0.3973], ["As", 0.3618, 0.6404, 0.3905], ["As", 0.6179, 0.3824, 0.3945], ["As", 0.8701, 0.1302, 0.4009], ["As", 0.6254, 0.8771, 0.3964], ["As", 0.8885, 0.6137, 0.3975], ["Al", 0.9975, 0.248, 0.3522], ["Ga", 0.2501, 0.9967, 0.3508], ["Al", 0.0013, 0.75, 0.3523], ["Ga", 0.2482, 0.4996, 0.3496], ["Al", 0.4995, 0.2461, 0.3518], ["Ga", 0.7523, 0.0049, 0.3525], ["Al", 0.5016, 0.7553, 0.3498], ["Ga", 0.7526, 0.5015, 0.3509], ["As", 0.1246, 0.125, 0.3068], ["As", 0.3754, 0.375, 0.3068], ["As", 0.1246, 0.625, 0.3068], ["As", 0.3754, 0.875, 0.3068], ["As", 0.6246, 0.125, 0.3068], ["As", 0.8754, 0.375, 0.3068], ["As", 0.6246, 0.625, 0.3068], ["As", 0.8754, 0.875, 0.3068], ["Al", 0.0, 0.0, 0.2629], ["Ga", 0.25, 0.25, 0.2629], ["Al", 0.0, 0.5, 0.2629], ["Ga", 0.25, 0.75, 0.2629], ["Al", 0.5, 0.0, 0.2629], ["Ga", 0.75, 0.25, 0.2629], ["Al", 0.5, 0.5, 0.2629], ["Ga", 0.75, 0.75, 0.2629], ["As", 0.1246, 0.375, 0.2191], ["As", 0.3754, 0.125, 0.2191], ["As", 0.1246, 0.875, 0.2191], ["As", 0.3754, 0.625, 0.2191], ["As", 0.6246, 0.375, 0.2191], ["As", 0.8754, 0.125, 0.2191], ["As", 0.6246, 0.875, 0.2191], ["As", 0.8754, 0.625, 0.2191], ["Al", 0.0, 0.25, 0.1753], ["Ga", 0.25, 0.0, 0.1753], ["Al", 0.0, 0.75, 0.1753], ["Ga", 0.25, 0.5, 0.1753], ["Al", 0.5, 0.25, 0.1753], ["Ga", 0.75, 0.0, 0.1753], ["Al", 0.5, 0.75, 0.1753], ["Ga", 0.75, 0.5, 0.1753], ["As", 0.1246, 0.125, 0.1315], ["As", 0.3754, 0.375, 0.1315], ["As", 0.1246, 0.625, 0.1315], ["As", 0.3754, 0.875, 0.1315], ["As", 0.6246, 0.125, 0.1315], ["As", 0.8754, 0.375, 0.1315], ["As", 0.6246, 0.625, 0.1315], ["As", 0.8754, 0.875, 0.1315], ["Al", 0.9972, 0.0002, 0.0856], ["Ga", 0.2569, 0.2463, 0.0881], ["Al", 0.0002, 0.4949, 0.0866], ["Ga", 0.2467, 0.7551, 0.0875], ["Al", 0.4943, 0.0058, 0.0881], ["Ga", 0.7491, 0.2548, 0.085], ["Al", 0.4981, 0.4991, 0.0844], ["Ga", 0.7556, 0.7441, 0.0876], ["As", 0.1313, 0.3696, 0.0451], ["As", 0.3889, 0.1383, 0.0423], ["As", 0.1145, 0.8664, 0.041], ["As", 0.378, 0.6397, 0.043], ["As", 0.6168, 0.3668, 0.0359], ["As", 0.8821, 0.1377, 0.0398], ["As", 0.6246, 0.8746, 0.0484], ["As", 0.8747, 0.6158, 0.0416], ["Al", 0.0392, 0.2384, 0.9941], ["Ga", 0.2363, 0.0219, 0.0113], ["Al", 0.0242, 0.703, 0.9961], ["Ga", 0.2382, 0.5193, 0.0055], ["Al", 0.5603, 0.2261, 0.9776], ["Ga", 0.7386, 0.006, 0.0072], ["Al", 0.518, 0.7533, 0.999], ["Ga", 0.7234, 0.5191, 0.9966], ["In", 0.1076, 0.0061, 0.5422], ["O", 0.829, 0.4896, 0.8023], ["O", 0.9941, 0.2921, 0.8642], ["In", 0.9796, 0.1313, 0.8339], ["Ta", 0.5845, 0.7345, 0.5965], ["In", 0.1341, 0.7208, 0.5583], ["O", 0.7182, 0.8317, 0.5979], ["In", 0.8353, 0.2675, 0.6747], ["In", 0.784, 0.8994, 0.839], ["O", 0.3781, 0.8518, 0.4616], ["O", 0.4523, 0.3824, 0.8809], ["In", 0.1819, 0.1973, 0.6334], ["O", 0.3251, 0.8284, 0.6813], ["O", 0.5713, 0.7127, 0.5401], ["In", 0.6193, 0.1153, 0.528], ["O", 0.4433, 0.8283, 0.5885], ["In", 0.3807, 0.8774, 0.5265], ["O", 0.7829, 0.3625, 0.732], ["In", 0.6002, 0.6235, 0.8084], ["O", 0.1929, 0.0247, 0.6637], ["Ta", 0.0412, 0.4007, 0.9015], ["O", 0.6234, 0.568, 0.6045], ["In", 0.2544, 0.5279, 0.4996], ["In", 0.2512, 0.4631, 0.5953], ["O", 0.1971, 0.5263, 0.6539], ["In", 0.9068, 0.785, 0.6129], ["In", 0.6409, 0.41, 0.8962], ["O", 0.9675, 0.9661, 0.5825], ["O", 0.1195, 0.1466, 0.4594], ["O", 0.3419, 0.3341, 0.6292], ["O", 0.0003, 0.3315, 0.9529], ["In", 0.4405, 0.6946, 0.7069], ["Ta", 0.4739, 0.2124, 0.7372], ["O", 0.0858, 0.8774, 0.7195], ["O", 0.5135, 0.8135, 0.9481], ["In", 0.4961, 0.3396, 0.4959], ["O", 0.2718, 0.3724, 0.5396], ["O", 0.732, 0.5162, 0.9378], ["In", 0.9608, 0.4152, 0.535], ["In", 0.3215, 0.423, 0.6892], ["O", 0.762, 0.7348, 0.8035], ["O", 0.2354, 0.9235, 0.7868], ["O", 0.6229, 0.6479, 0.9873], ["O", 0.0815, 0.7124, 0.626], ["O", 0.6282, 0.613, 0.4508], ["O", 0.1326, 0.1867, 0.5606], ["In", 0.4845, 0.2003, 0.6198], ["O", 0.479, 0.5255, 0.6859], ["O", 0.9599, 0.4048, 0.6762], ["In", 0.0622, 0.8608, 0.7877], ["O", 0.3331, 0.2515, 0.4782], ["O", 0.0565, 0.4675, 0.59], ["O", 0.7588, 0.6143, 0.7189], ["O", 0.8091, 0.5124, 0.5486], ["Ta", 0.9161, 0.8759, 0.9189], ["O", 0.6111, 0.5879, 0.8697], ["Ta", 0.0094, 0.5353, 0.644], ["In", 0.58, 0.1341, 0.8337], ["O", 0.2143, 0.2225, 0.9135], ["In", 0.1841, 0.5604, 0.7789], ["O", 0.5251, 0.9822, 0.4989], ["Ta", 0.3334, 0.3433, 0.9214], ["Ta", 0.2897, 0.1966, 0.5334], ["O", 0.1256, 0.1587, 0.789], ["O", 0.6791, 0.2924, 0.8462], ["O", 0.0171, 0.6187, 0.699], ["O", 0.6353, 0.2489, 0.584], ["O", 0.0638, 0.9463, 0.9281], ["O", 0.2752, 0.6084, 0.5596], ["In", 0.6506, 0.6876, 0.9239], ["O", 0.8481, 0.2189, 0.7959], ["O", 0.8217, 0.9766, 0.9565], ["O", 0.6704, 0.2714, 0.9388], ["O", 0.5121, 0.2423, 0.6838], ["O", 0.9192, 0.9722, 0.7942], ["O", 0.9551, 0.7438, 0.5516], ["In", 0.8715, 0.125, 0.59], ["O", 0.0435, 0.6769, 0.7923], ["O", 0.4577, 0.2052, 0.5438], ["O", 0.2726, 0.6265, 0.7268], ["O", 0.599, 0.4424, 0.5359], ["O", 0.1977, 0.2761, 0.6931], ["O", 0.8504, 0.3025, 0.5691], ["In", 0.9102, 0.6414, 0.8372], ["O", 0.6744, 0.0032, 0.8043], ["O", 0.93, 0.144, 0.7181], ["O", 0.3018, 0.9799, 0.9585], ["O", 0.1307, 0.1203, 0.9782], ["In", 0.739, 0.1112, 0.9201], ["O", 0.3351, 0.0228, 0.8838], ["O", 0.2785, 0.0384, 0.5141], ["O", 0.2013, 0.4336, 0.8931], ["O", 0.8662, 0.6055, 0.6313], ["Ta", 0.7058, 0.4023, 0.5813], ["O", 0.2254, 0.8792, 0.569], ["Ta", 0.7405, 0.352, 0.7904], ["O", 0.9542, 0.8133, 0.8609], ["O", 0.6102, 0.0757, 0.9754], ["In", 0.2688, 0.0759, 0.8226], ["O", 0.8623, 0.0397, 0.8783], ["In", 0.6842, 0.9578, 0.6547], ["In", 0.4707, 0.9872, 0.9311], ["In", 0.9091, 0.5141, 0.7364], ["In", 0.342, 0.9434, 0.6256], ["O", 0.9966, 0.964, 0.4919], ["In", 0.1622, 0.7224, 0.6855], ["In", 0.6591, 0.5494, 0.6695], ["O", 0.6426, 0.2354, 0.48], ["O", 0.7637, 0.1226, 0.6438], ["In", 0.9997, 0.0095, 0.6758], ["O", 0.5167, 0.0207, 0.6367], ["In", 0.8583, 0.883, 0.5235], ["O", 0.998, 0.1689, 0.6381], ["O", 0.3956, 0.0704, 0.7367], ["O", 0.3218, 0.1166, 0.5976], ["O", 0.7778, 0.7584, 0.4871], ["O", 0.6232, 0.2119, 0.7656], ["In", 0.0767, 0.2601, 0.74], ["O", 0.0604, 0.4321, 0.7617], ["O", 0.2054, 0.706, 0.4896], ["In", 0.69, 0.6032, 0.5113], ["O", 0.7241, 0.3939, 0.642], ["O", 0.4173, 0.4893, 0.4723], ["O", 0.7542, 0.8146, 0.8968], ["O", 0.5825, 0.7459, 0.6628], ["O", 0.5876, 0.444, 0.7924], ["O", 0.7742, 0.0398, 0.5423], ["O", 0.8732, 0.3767, 0.4672], ["O", 0.3322, 0.4426, 0.9653], ["O", 0.4332, 0.2258, 0.9464], ["O", 0.4162, 0.1961, 0.8123], ["O", 0.9594, 0.534, 0.8844], ["O", 0.8674, 0.8909, 0.6626], ["O", 0.0715, 0.4829, 0.4898], ["O", 0.5441, 0.7252, 0.7593], ["Ta", 0.1924, 0.0559, 0.9193], ["In", 0.791, 0.073, 0.7585], ["In", 0.2562, 0.9632, 0.723], ["O", 0.5949, 0.0427, 0.8879], ["In", 0.4171, 0.3884, 0.8152], ["O", 0.3287, 0.5399, 0.8134], ["O", 0.7027, 0.9506, 0.7201], ["O", 0.1265, 0.6045, 0.9793], ["In", 0.7122, 0.7803, 0.7392], ["O", 0.3778, 0.3449, 0.7482], ["O", 0.125, 0.052, 0.8628], ["O", 0.9375, 0.7538, 0.9547]]}, "definitions": "The barrier for holes is the channel's valence edge less the insulator's, and that for electrons is the insulator's conduction edge less the channel's. By our own rule, the glass's valence edge passes over one filled level for every 20 anions, which in oxides usually puts it 0.2 to 0.7 eV under the highest, and with nitrogen can put it further. Its conduction edge passes over up to as many empty levels that are spread over fewer than ten atoms.", "notes_on_the_results": {"why_null": "Most of this design's stacks have no gap, so charge can cross their interfaces and pin the line-up. The mean barriers are left null, as are those of each stack with no gap."}, "run_times": ["r²SCAN and HSE06 on the channel's crystal in our DFT code (8 atoms): 41 s on 16 vCPUs (AMD EPYC).", "melt, quench and vibrations of the glass with PET-MAD, 6 runs (108 atoms): 2,632 to 2,988 s each on 4 vCPUs (AMD EPYC).", "r²SCAN relaxation of the glass in our DFT code, 6 runs (108 atoms): 119 to 1,068 s each on 16 vCPUs (AMD EPYC, Intel Xeon).", "levels of the glass in our DFT code, once with HSE06 and twice with dielectric-dependent PBE0, 6 runs (108 atoms): 270 to 510 s each on 16 vCPUs (AMD EPYC, Intel Xeon).", "melt and quench of the insulator on the channel with PET-MAD, 10 runs (235 atoms): 576 to 1,310 s each on 16 vCPUs (AMD EPYC, Intel Xeon).", "r²SCAN relaxation of the stack in our DFT code, 10 runs (235 atoms): 218 to 436 s each on 16 vCPUs (AMD EPYC, Intel Xeon)."]}